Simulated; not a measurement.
{"title": "Selective deposition: binding and first reactions of Hf(NEtMe)₄ [tetrakis(ethylmethylamido)hafnium] on Mo(110), with half a layer of O in threefold hollows (2×1)", "notation": "A star marks what is bound to the surface. NEtMe is ethylmethylamido.", "series": [{"series": "Selective deposition: Hf(NEtMe)₄ [tetrakis(ethylmethylamido)hafnium] on each surface", "what_changes": "the surface"}, {"series": "Selective deposition: each precursor on Mo(110), with half a layer of O in threefold hollows (2×1)", "what_changes": "the precursor"}], "method": {"slab": "The slab was cut from the bulk crystal, with 4 atomic layers. The lowest 2 are held at the bulk's places. For this record DFT relaxed all but the 32 held atoms of the slab's 72 (Mo₆₄O₈), in a periodic cell of 10.89 by 10.89 Å at 109° (1.12 nm²) that is 30 Å high.", "dft": "Plane-wave PAW DFT, with a cutoff of 540 eV (around which the plane waves fade out), a 3×3 mesh of k-points centred on Γ, Gaussian smearing of 0.2 eV and a dipole correction. Each gas is one molecule in a box, at the same cutoff. Structures were converged on r²SCAN+rVV10's own forces, to 0.03 eV/Å unless a doubt says otherwise, by our optimiser, in which a learned potential only chooses the next point. Each energy is then a single point with a search for lower electronic states, magnetic ones included. The values in optB88-vdW, rev-vdW-DF2 and RPBE are such single points on r²SCAN+rVV10's structures, and not those methods' own minima or saddles. RPBE has no dispersion term, so can put a state that dispersion binds, as it does a large adsorbed molecule, far too high.", "search_for_poses": "Poses of the whole molecule were proposed by the learned potential PET-MAD-S 1.6.0 and another learned potential, from 240 starts and by brief heating. DFT relaxed 5 of the lowest. The bound state is the lowest that stayed whole, of those and of the reactions' own starts, and a lower one may exist.", "search_for_reactions": "The sorts of reaction were chosen by rule, from the molecule's groups and the face's sites. Each was searched with the potential PET-MAD (PET-MAD-S 1.6, learned from r²SCAN without spin), with D3(BJ) added, from many docked starts at a few sites of each kind and from the lowest poses, by climbing from half-made bonds and by driving them. DFT followed the likeliest paths of the likeliest sorts, going by their tops and by how firmly their products are held. A product is its own path's, and a lower one may lie at another site. A saddle has a negative curvature in DFT, and was followed down on both sides. No barrier was searched for between the gas, the bound state and a path's own start. A lower path, or another reaction altogether, may exist.", "warnings": "The optimiser's points go through the program's interface for dynamics, which can warn of a trajectory's energy whenever the search jumps to an unrelated structure. A real change of electronic state at a given structure shows against its single point, and is then listed as a doubt.", "states": "All of these are r²SCAN+rVV10's, unless a key names another method. An atom's number is its place in the cell, and a bonded neighbour is any atom within about 1.3 times the sum of the covalent radii, which at a saddle can be a mere contact. Energies count from the surface before the step, with any arriving gas far away. An imaginary wavenumber is from DFT's curvature along a direction that the optimiser's model gave, so its size is a lower limit. Where a molecule has no bound empty level, its LUMO is a state of its box. The dipole is the whole cell's, and is positive where its positive end is on top. Lists of vibrations hold the other atoms still, and so can give a smaller imaginary one. Positions are those of the molecule and the atoms that hold it, with the vacuum along +z."}, "known_errors": ["This method's transition states missed our check against measurements: r²SCAN+rVV10 put 18 of 19, mostly of small molecules on silicon and metals, lower against the gas than experiments do, and was off by 0.38 eV on average (76% of their mean size, or 3.7 decades in a rate at 250 °C), and rev-vdW-DF2 by 0.30 eV (59%). A second check judged r²SCAN+rVV10's mean errors by pass marks that we fixed beforehand. Its measurements are mostly of small molecules, and its desorptions mostly of weakly bound ones, near 200 K. The 55 free-energy barriers to desorption from metals were 22% off, mostly too high, which passes, but is no better than guessing one value for all (rev-vdW-DF2 was 30% off, mostly too low, and misses). Without Au and Ag r²SCAN+rVV10's error is 32%, which would miss. The 31 on bare oxides and graphite were 18% off, which passes (rev-vdW-DF2 was 29% off, and misses). The 20 prefactors of desorption were 1.5 decades off, mostly too high, which only just passes, but is no better than guessing one value for all. The 16 free-energy barriers to a first reaction on metals were 26% off, mostly too low, which misses (rev-vdW-DF2 was 26% off, mostly too low, and misses). The 14 free-energy barriers to a layer's decomposition on metals were 51% off, mostly too high, which misses, and is no better than guessing one value for all (rev-vdW-DF2 was 50% off, and misses). The worst was four times too high, in a perfect layer that left its fragments no free site, and 3 more layers gave no value. The 10 chances that a precursor reacts at a collision were 4.2 decades off, too high in 8, which misses, and is no better than guessing one value for all (rev-vdW-DF2 was 4.0 decades off, too high in 8, and misses). About half of those references are our estimates from the dose that saturates a face, whereas the calculation is for its best site. The 12 chances that H₂ or CH₄ reacts at a collision with a metal were 1.6 decades off, too high in 12, which passes (rev-vdW-DF2 was 1.0 decades off, too high in 10, and passes). The 43 full layers' densities were 27% off, which misses. On metals the outcome was right for 42 of 43 molecules that react on heating, and 18 of 27 that leave whole, which misses. Another 5 of its slowest cases hadn't ended. No rate was checked for a precursor of Mo, Ru or Hf, on a native oxide, or for any precursor on a layer.", "In r²SCAN+rVV10, 39 bound states moved by 0.02 eV on average (1% of the binding), and by 0.2 eV at most. The tops of 34 fastest reactions moved by 0.11 eV (11% of the barrier): four were lower by 0.1 to 0.5 eV, and three were higher, the worst by 0.8 and 1.2 eV. Once a slower reaction's top fell by 0.5 eV, which made it the fastest. Both searches share their potentials and their rules for sites, so they can miss the same path.", "Outside the rates, energies are electronic ones, extrapolated to no smearing, with no zero-point, thermal or entropy terms and no spin–orbit coupling. They hold for this slab and coverage, and the slab's size wasn't varied for this case.", "The face is one ideal slab, without steps, defects or impurities other than any that its description names, and it carries one such molecule in each cell.", "These are calculated steps on ideal slabs, and no forecast of whether or where a film grows, even where the methods agree. A rule that we built on such steps called 22 of 50 published cases of selective deposition rightly (44%), where always saying “no selectivity” gets 25."], "doubts": ["The pattern of O is borrowed from W(110).", "Some of these results are doubtful; see the notes after them."], "binding": {"value": {"quantity": "adsorption energy, which is negative where it binds. With its sign turned it's the barrier to desorption, if none lies in the way of adsorption", "eV": {"r²SCAN+rVV10": -3.12, "optB88-vdW": -2.88, "rev-vdW-DF2": -2.53, "RPBE": 1.3}, "agreement": "The slab's 3 methods with dispersion agree on the sign, and span 0.59 eV, or 19% of r²SCAN+rVV10's value. RPBE, without dispersion, has the opposite sign to r²SCAN+rVV10."}, "held_by": "2 bonds between its Hf and the face's O, 2 bonds between its Hf and the face's Mo and 3 bonds between its N and the face's Mo", "shortest_distances_Å": {"its Hf to the face's O": 2.21, "its Hf to the face's Mo": 3.14, "its N to the face's Mo": 2.34}, "its_most_stretched_bond": "Hf–N, by 21%", "states": {"the surface alone": {"bonded_neighbours_Å": {"O65": "Mo49 2.02, Mo54 2.04, Mo53 2.05", "O68": "Mo52 2.02, Mo53 2.04, Mo56 2.05"}, "bader_charges_e": {"O65": -1.09, "O68": -1.09}, "work_function_eV": 5.17, "dipole_e_Å": -0.25}, "the free molecule": {"bonded_neighbours_Å": {"Hf73": "N88 2.03, N76 2.04, N112 2.05, N100 2.05"}, "bader_charges_e": {"Hf73": 2.41}, "homo_lumo_gap_eV": {"r²SCAN+rVV10": 4.32}}, "the bound molecule": {"bonded_neighbours_Å": {"O65": "Mo53 2.06, Mo54 2.07, Mo49 2.20, Hf73 2.21", "O68": "Mo52 2.11, Mo56 2.12, Mo53 2.15, Hf73 2.24", "Hf73": "N112 2.06, N76 2.07, N100 2.24, N88 2.47, O65 2.21, O68 2.24, Mo53 3.14, Mo49 3.44"}, "bader_charges_e": {"O65": -1.23, "O68": -1.24, "Hf73": 2.52, "sum over the atoms from the gas": 0.31}, "work_function_eV": 3.69, "dipole_e_Å": 0.66}}, "vibrations": {"method": "r²SCAN+rVV10, harmonic, with imaginary wavenumbers written as negative", "moving_atoms": "C12H32HfN4O4", "zero_point_energy_less_the_reactants_eV": 0.17, "wavenumbers_per_cm": [3148, 3133, 3131, 3130, 3123, 3111, 3110, 3099, 3095, 3091, 3089, 3088, 3083, 3075, 3068, 3067, 3036, 3029, 3028, 3019, 3016, 3011, 3003, 3002, 2986, 2971, 2958, 2946, 2934, 2913, 2910, 2904, 1516, 1510, 1505, 1500, 1498, 1496, 1495, 1492, 1491, 1487, 1481, 1479, 1476, 1476, 1473, 1470, 1467, 1464, 1460, 1449, 1439, 1436, 1428, 1414, 1393, 1386, 1383, 1382, 1375, 1374, 1370, 1369, 1334, 1332, 1329, 1321, 1223, 1219, 1196, 1181, 1140, 1134, 1128, 1127, 1126, 1123, 1121, 1120, 1095, 1094, 1089, 1087, 1058, 1056, 1043, 1035, 1000, 982, 966, 965, 892, 881, 839, 816, 808, 805, 795, 793, 594, 578, 568, 546, 531, 517, 511, 498, 482, 463, 461, 442, 438, 421, 419, 410, 389, 386, 364, 360, 355, 353, 348, 341, 326, 313, 305, 295, 287, 281, 274, 253, 251, 238, 229, 224, 212, 199, 198, 190, 188, 170, 169, 163, 152, 147, 131, 127, 115, 107, 101, 92, 84, 80, 71, 65, 54, 46, 26]}, "positions_Å": "Mo49 3.46 5.09 12.90; Mo52 4.39 2.66 12.60; Mo53 6.43 5.15 12.75; Mo54 5.46 7.68 12.66; Mo56 7.23 2.53 12.68; Mo57 8.93 5.16 12.76; O65 5.08 6.13 13.97; O68 5.81 3.48 13.94; Hf73 5.43 4.81 15.71; C74 6.77 0.96 16.87; C75 5.54 1.77 16.49; N76 5.55 3.16 16.95; C77 5.48 3.17 18.40; H78 7.68 1.42 16.49; H79 6.87 0.84 17.96; H80 6.71 -0.04 16.43; H81 4.64 1.27 16.89; H82 5.45 1.75 15.40; H83 5.12 4.12 18.79; H84 4.79 2.40 18.76; H85 6.46 2.96 18.87; C86 8.76 4.29 16.99; C87 8.54 4.21 15.48; N88 7.70 5.28 14.86; C89 8.04 6.60 15.43; H90 7.82 4.25 17.53; H91 9.31 5.19 17.28; H92 9.35 3.42 17.28; H93 9.55 4.21 15.04; H94 8.09 3.25 15.23; H95 7.79 6.66 16.49; H96 7.43 7.38 14.95; H97 9.10 6.85 15.30; C98 2.33 3.55 17.24; C99 2.62 3.53 15.74; N100 3.25 4.76 15.20; C101 2.51 5.94 15.71; H102 1.46 4.15 17.48; H103 3.18 3.93 17.82; H104 2.13 2.53 17.57; H105 3.27 2.68 15.50; H106 1.66 3.36 15.25; H107 2.64 6.07 16.79; H108 1.43 5.85 15.50; H109 2.86 6.86 15.23; C110 5.15 6.69 19.57; C111 6.12 6.38 18.43; N112 5.49 6.32 17.11; C113 5.09 7.67 16.73; H114 4.32 5.97 19.58; H115 4.73 7.69 19.48; H116 5.67 6.63 20.53; H117 6.63 5.43 18.64; H118 6.91 7.15 18.42; H119 5.94 8.37 16.83; H120 4.28 8.06 17.35; H121 4.75 7.72 15.69"}, "reactions": [{"sort": "scission of one of its C–H bonds on the face's metal atoms", "equation": "Hf(NEtMe)₄ → C₁₂H₃₁HfN₄* + H*, by C–H scission, on the face's metal atoms", "reacting_bonds": {"where_the_path's_search_began": "at a C bonded to one C, two H and one N, with the molecule's H brought to a Mo atom bonded to ten Mo and one O, and its C to a Mo atom bonded to ten Mo and two O", "bonds_to_break": ["C87–H93"], "pairs_that_the_search_drew_together": ["H93–Mo60", "C87–Mo56"]}, "outcome": "One saddle was found on the path.", "doubts": ["Some of these results are doubtful; see the notes after them."], "values": [{"quantity": "barrier, from the bound molecule to the highest saddle", "eV": {"r²SCAN+rVV10": 0.66, "optB88-vdW": 0.54, "rev-vdW-DF2": 0.56, "RPBE": 0.46}, "agreement": "The slab's 3 methods with dispersion span 0.12 eV, or 18% of r²SCAN+rVV10's value."}, {"quantity": "energy of the highest saddle, from the reactants apart", "eV": {"r²SCAN+rVV10": -2.46, "optB88-vdW": -2.33, "rev-vdW-DF2": -1.97, "RPBE": 1.76}, "agreement": "The slab's 3 methods with dispersion agree on the sign, and span 0.49 eV, or 20% of r²SCAN+rVV10's value. RPBE, without dispersion, has the opposite sign to r²SCAN+rVV10."}, {"quantity": "reaction energy with all the products on the surface, from the reactants apart", "eV": {"r²SCAN+rVV10": -2.83, "optB88-vdW": -2.72, "rev-vdW-DF2": -2.33, "RPBE": 1.38}, "agreement": "The slab's 3 methods with dispersion agree on the sign, and span 0.50 eV, or 18% of r²SCAN+rVV10's value. RPBE, without dispersion, has the opposite sign to r²SCAN+rVV10."}], "states": [{"state": "the path's start", "is": "a minimum", "energy_eV": -2.46, "lengths_Å": {"C87–H93": 1.25, "H93–Mo60": 2.21, "C87–Mo56": 3.04}, "bonded_neighbours_Å": {"Mo56": "O67 2.07, O68 2.11, H93 2.13, 10 Mo at 2.60 to 3.19", "Mo60": "O72 2.00, 10 Mo at 2.60 to 3.20", "C87": "H94 1.09, H93 1.25, N88 1.39, C86 1.52", "H93": "C87 1.25, Mo56 2.13"}, "bader_charges_e": {"Mo56": 0.62, "Mo60": 0.45, "C87": 0.43, "H93": -0.16, "sum over the atoms from the gas": 0.38}, "work_function_eV": 3.91, "dipole_e_Å": 0.53, "other_bonds_since_the_reactants": "Mo49–Hf73, Mo49–N100, Mo53–Hf73, Mo56–H93, O65–Hf73 and O68–Hf73 formed"}, {"state": "the saddle", "is": "a saddle", "energy_eV": -2.46, "lengths_Å": {"C87–H93": 1.37, "H93–Mo60": 2.09, "C87–Mo56": 3.04}, "imaginary_wavenumber_per_cm": 336, "bonded_neighbours_Å": {"Mo56": "H93 2.06, O67 2.08, O68 2.11, 10 Mo at 2.59 to 3.19", "Mo60": "O72 2.01, H93 2.09, 10 Mo at 2.59 to 3.21", "C87": "H94 1.09, H93 1.37, N88 1.36, C86 1.51", "H93": "C87 1.37, Mo56 2.06, Mo60 2.09"}, "bader_charges_e": {"Mo56": 0.64, "Mo60": 0.47, "C87": 0.48, "H93": -0.21, "sum over the atoms from the gas": 0.39}, "work_function_eV": 3.84, "dipole_e_Å": 0.57, "other_bonds_since_the_reactants": "Mo49–Hf73, Mo49–N100, Mo53–Hf73, O65–Hf73 and O68–Hf73 formed"}, {"state": "the path's end", "is": "a minimum", "energy_eV": -2.83, "lengths_Å": {"C87–H93": 2.43, "H93–Mo60": 1.85, "C87–Mo56": 3.56}, "bonded_neighbours_Å": {"Mo56": "H93 2.00, O67 2.07, O68 2.11, 10 Mo at 2.65 to 3.20", "Mo60": "H93 1.85, O72 2.02, 10 Mo at 2.65 to 3.18", "C87": "H94 1.09, N88 1.28, C86 1.48", "H93": "Mo60 1.85, Mo56 2.00, Mo57 2.06"}, "bader_charges_e": {"Mo56": 0.67, "Mo60": 0.54, "C87": 0.72, "H93": -0.45, "sum over the atoms from the gas": 0.42}, "work_function_eV": 3.56, "dipole_e_Å": 0.75, "other_bonds_since_the_reactants": "Mo49–Hf73, Mo49–N100, Mo53–Hf73, Mo56–H93, Mo57–H93, O65–Hf73 and O68–Hf73 formed"}], "vibrations_at_its_top": {"method": "r²SCAN+rVV10, harmonic, with imaginary wavenumbers written as negative", "moving_atoms": "C12H32HfN4O4", "zero_point_energy_less_the_reactants_eV": -0.01, "wavenumbers_per_cm": [3157, 3156, 3150, 3131, 3126, 3115, 3106, 3105, 3094, 3092, 3089, 3086, 3082, 3080, 3056, 3028, 3022, 3021, 3020, 3015, 3004, 3003, 2988, 2979, 2970, 2941, 2932, 2931, 2924, 2907, 2880, 1510, 1507, 1505, 1503, 1497, 1493, 1490, 1489, 1486, 1486, 1480, 1479, 1473, 1471, 1467, 1463, 1463, 1459, 1443, 1438, 1436, 1431, 1430, 1425, 1394, 1385, 1382, 1380, 1373, 1371, 1364, 1360, 1336, 1329, 1325, 1309, 1226, 1223, 1203, 1178, 1171, 1157, 1143, 1138, 1127, 1124, 1112, 1106, 1104, 1092, 1087, 1085, 1067, 1053, 1044, 1015, 998, 991, 988, 982, 952, 888, 881, 856, 846, 803, 791, 779, 605, 584, 565, 552, 537, 529, 510, 500, 471, 459, 447, 437, 435, 420, 410, 392, 387, 373, 370, 359, 354, 349, 323, 311, 308, 305, 292, 289, 283, 265, 261, 258, 245, 238, 231, 224, 221, 214, 211, 200, 193, 188, 179, 174, 170, 158, 156, 116, 111, 106, 100, 97, 92, 81, 80, 56, 49, 47, 20, -379]}, "positions_Å": {"the saddle": "Mo49 3.49 5.11 12.99; Mo56 7.24 2.57 12.73; Mo60 9.84 2.62 12.65; Hf73 5.61 4.85 15.80; C74 6.71 2.27 18.70; C75 5.59 2.37 17.66; N76 5.12 3.73 17.45; C77 4.30 4.17 18.56; H78 7.52 2.95 18.44; H79 6.36 2.52 19.70; H80 7.12 1.25 18.73; H81 4.76 1.72 17.98; H82 5.93 1.94 16.71; H83 3.96 5.20 18.40; H84 3.41 3.53 18.68; H85 4.84 4.15 19.51; C86 9.41 2.39 16.22; C87 8.17 2.99 15.59; N88 7.75 4.25 15.90; C89 8.79 5.13 16.41; H90 9.26 2.30 17.30; H91 10.31 2.97 16.04; H92 9.57 1.39 15.81; H93 8.55 2.95 14.27; H94 7.37 2.26 15.49; H95 9.05 4.89 17.45; H96 8.44 6.16 16.37; H97 9.70 5.07 15.81; C98 2.62 2.64 15.84; C99 2.31 4.12 15.92; N100 3.25 5.02 15.21; C101 2.87 6.37 15.68; H102 3.40 2.35 16.54; H103 3.01 2.37 14.84; H104 1.74 2.03 16.00; H105 1.30 4.31 15.57; H106 2.32 4.41 16.98; H107 3.49 7.15 15.25; H108 2.96 6.44 16.77; H109 1.82 6.58 15.44; C110 7.16 8.73 16.39; C111 5.85 7.96 16.46; N112 5.96 6.57 16.86; C113 6.46 6.49 18.23; H114 7.00 9.72 15.95; H115 7.89 8.22 15.75; H116 7.62 8.89 17.37; H117 5.37 8.01 15.49; H118 5.17 8.48 17.16; H119 5.79 7.02 18.92; H120 7.46 6.94 18.33; H121 6.55 5.46 18.56", "the path's end": "Mo49 3.46 5.10 12.97; Mo56 7.21 2.56 12.71; Mo57 8.92 5.26 12.61; Mo60 9.85 2.61 12.61; Hf73 5.40 4.80 15.76; C74 6.39 1.42 18.03; C75 5.37 1.95 17.02; N76 5.05 3.37 17.19; C77 4.40 3.62 18.46; H78 7.27 2.07 18.10; H79 5.97 1.33 19.03; H80 6.73 0.42 17.72; H81 4.46 1.34 17.11; H82 5.72 1.78 16.00; H83 4.05 4.65 18.52; H84 3.53 2.97 18.61; H85 5.07 3.46 19.32; C86 9.56 2.88 16.50; C87 8.19 3.28 16.06; N88 7.73 4.47 16.05; C89 8.65 5.54 16.45; H90 9.79 3.29 17.48; H91 10.30 3.26 15.80; H92 9.65 1.79 16.53; H93 8.66 3.53 13.69; H94 7.53 2.49 15.72; H95 8.86 5.48 17.52; H96 8.20 6.50 16.24; H97 9.59 5.46 15.91; C98 2.37 2.69 15.92; C99 2.18 4.20 15.99; N100 3.14 5.05 15.23; C101 2.72 6.42 15.62; H102 2.70 2.29 16.87; H103 3.12 2.41 15.17; H104 1.45 2.19 15.65; H105 1.17 4.47 15.67; H106 2.25 4.52 17.04; H107 3.31 7.18 15.12; H108 2.85 6.57 16.70; H109 1.66 6.58 15.38; C110 6.75 8.68 16.50; C111 5.47 7.86 16.69; N112 5.67 6.44 16.98; C113 6.20 6.27 18.33; H114 6.47 9.72 16.30; H115 7.32 8.33 15.63; H116 7.40 8.67 17.37; H117 4.88 7.96 15.78; H118 4.88 8.30 17.50; H119 5.47 6.60 19.08; H120 7.11 6.85 18.49; H121 6.44 5.23 18.53"}, "notes_on_the_results": {"doubts": ["By the path's start, Mo49–Hf73, Mo49–N100, Mo53–Hf73, O65–Hf73 and O68–Hf73 formed, and Hf73–N100 parted too. The energies include that.", "In the saddle the molecule comes within 2.2 Å of its periodic image, so the values are those of a crowded layer."]}}, {"sort": "scission of its Hf–NEtMe bond", "equation": "Hf(NEtMe)₄ → Hf(NEtMe)₃* + NEtMe*", "outcome": "All the structures that it had calculated, on any proposed path, were then linked to their near neighbours. The top that is given is the highest structure on the lowest such chain from the whole molecule to a product of this sort, perhaps at another site. That product is the one given on the surface. Any doubts or notes on a saddle or a path are the first search's.", "doubts": ["Its top is the highest structure on the lowest way through all that DFT's search calculated, and may be no true saddle.", "Some of these results are doubtful; see the notes after them."], "values": [{"quantity": "barrier, from the bound molecule to the approximate top", "eV": {"r²SCAN+rVV10": 0.04, "optB88-vdW": 0.04, "rev-vdW-DF2": 0.02, "RPBE": 0.04}, "agreement": "The slab's 3 methods with dispersion span 0.02 eV, about a value near zero."}, {"quantity": "energy of the approximate top, from the reactants apart", "eV": {"r²SCAN+rVV10": -3.08, "optB88-vdW": -2.84, "rev-vdW-DF2": -2.51, "RPBE": 1.34}, "agreement": "The slab's 3 methods with dispersion agree on the sign, and span 0.57 eV, or 19% of r²SCAN+rVV10's value. RPBE, without dispersion, has the opposite sign to r²SCAN+rVV10."}, {"quantity": "reaction energy with all the products on the surface, from the reactants apart", "eV": {"r²SCAN+rVV10": -3.14, "optB88-vdW": -2.88, "rev-vdW-DF2": -2.57, "RPBE": 1.34}, "agreement": "The slab's 3 methods with dispersion agree on the sign, and span 0.57 eV, or 18% of r²SCAN+rVV10's value. RPBE, without dispersion, has the opposite sign to r²SCAN+rVV10."}], "states": [{"state": "the approximate top", "lengths_Å": {"Hf73–N88": 2.85, "Hf73–O65": 2.17, "N88–Mo57": 2.26}, "bonded_neighbours_Å": {"Mo57": "O69 2.09, N88 2.26, 10 Mo at 2.51 to 3.25", "O65": "Mo53 2.06, Mo54 2.09, Mo49 2.19, Hf73 2.17", "Hf73": "N112 2.07, N76 2.07, N100 2.19, O65 2.17, O68 2.21, Mo53 3.18, Mo49 3.32", "N88": "C89 1.47, C87 1.49, Mo57 2.26, Mo53 2.37"}, "bader_charges_e": {"Mo57": 0.61, "O65": -1.24, "Hf73": 2.5, "N88": -1.18}, "work_function_eV": 3.62, "dipole_e_Å": 0.71}, {"state": "the products together on the surface", "bonded_neighbours_Å": {"Mo57": "O69 2.08, N88 2.16, 10 Mo at 2.53 to 3.22", "O65": "Mo53 2.06, Mo54 2.12, Mo49 2.19, Hf73 2.18", "Hf73": "N112 2.06, N76 2.07, N100 2.17, O65 2.18, O68 2.20, Mo49 3.18, Mo53 3.27, Mo52 3.55", "N88": "C89 1.47, C87 1.48, Mo57 2.16, Mo53 2.28"}, "bader_charges_e": {"Mo57": 0.63, "O65": -1.23, "Hf73": 2.47, "N88": -1.16}, "work_function_eV": 3.55, "dipole_e_Å": 0.75}], "notes_on_the_results": {"doubts": ["In the saddle the molecule comes within 2.6 Å of its periodic image, so the values are those of a crowded layer."]}}], "other_sorts_that_were_searched": [{"sort": "scission of one of its C–H bonds at the face's O", "equation": "Hf(NEtMe)₄ → C₁₂H₃₁HfN₄* + H*, by C–H scission, with the H going to the face's O", "outcome": "The potential ranked it behind those above, so DFT didn't follow it."}], "rates": {"about": "Rates are by transition-state theory, from each named method's energies on r²SCAN+rVV10's structures, with a value for each temperature. The spread is the range of the methods' logarithms. rev-vdW-DF2 and optB88-vdW are close kin, so their agreement shows little. Gases are ideal, with their translation, rigid rotation, symmetry number and spin. Calculated vibrations are r²SCAN+rVV10's harmonic ones, of the whole molecule and of the surface's light atoms that it engages. A small imaginary one counts as real, and any under 50 cm⁻¹ is raised to that. Estimated vibrations come from a rule of ours, which turns a gas's rigid motions into soft vibrations and is fitted to calculated ones, so their prefactors are only typical ones. On 919 calculated states, most of them outside that fit, it misses the free energy's thermal part by 12% on average (about 13-fold in a rate at 280 °C), and by far more with bulky ligands, so it's shifted to match a like calculated state where there is one. Every site is taken to cover 0.2 nm², to match the calculated one, to ignore its neighbours and to trap each molecule that strikes it while it's empty. Desorption follows from that by detailed balance. “At once” marks a constant over kT/h, about 10¹³ s⁻¹, where this theory fails and no spread is given. A reaction's rate is how fast an unreacted site is converted for good, if that were its only reaction. A product can fall back until its by-product leaves, or until a further step uses it up, which is assumed to take a second. Only the time that a site spends unreacted is counted, so a rate can exceed that step's. An H atom that splits off an arriving molecule on a metal is assumed not to return. The rate includes the wait for a molecule, so it can't exceed the collisions, and methods that all reach that limit may still differ on the barrier. Tunnelling, other conformers and a weakly bound molecule's free gliding are left out, so the spread isn't the whole error. These are single steps on an ideal face, and not rates of growth.", "celsius": [150, 250, 350, 450], "gas_pressure_Pa": 10, "log10_collisions_with_a_site_per_second": [4.1, 4.1, 4.0, 4.0], "the_whole_molecule": {"vibrations": "calculated", "entropy_of_adsorption_J_per_mol_K_at_250_C_and_1_bar": -304, "desorption": {"log10_prefactor_per_second_at_250_C": 23.7, "arrhenius_activation_energy_eV_at_250_C": {"r²SCAN+rVV10": 2.95, "rev-vdW-DF2": 2.36, "optB88-vdW": 2.7}, "log10_rate_constant_per_second": {"r²SCAN+rVV10": [-11.4, -4.7, -0.1, 3.1], "rev-vdW-DF2": [-4.4, 1.0, 4.6, 7.2], "optB88-vdW": [-8.5, -2.3, 1.8, 4.8], "spread": [7.0, 5.7, 4.7, 4.1]}}, "log10_share_of_sites_taken_if_it_did_not_react": {"r²SCAN+rVV10": [0.0, 0.0, 0.0, -0.1], "rev-vdW-DF2": [0.0, 0.0, -0.7, -3.3], "optB88-vdW": [0.0, 0.0, 0.0, -0.9], "spread": [0.0, 0.0, 0.7, 3.2]}}, "reactions": [{"equation": "Hf(NEtMe)₄ → C₁₂H₃₁HfN₄* + H*, by C–H scission, on the face's metal atoms", "note": "By r²SCAN+rVV10 at 150 °C its H could return within a second, so its rate holds only if that H is carried off.", "vibrations": "calculated and estimated", "over_its_transition_state_from_the_bound_molecule": {"log10_prefactor_per_second_at_250_C": 13.3, "arrhenius_activation_energy_eV_at_250_C": {"r²SCAN+rVV10": 0.52, "rev-vdW-DF2": 0.42, "optB88-vdW": 0.4}, "log10_rate_constant_per_second": {"r²SCAN+rVV10": [7.1, 8.3, 9.1, 9.7], "rev-vdW-DF2": [8.4, 9.3, 10.0, 10.4], "optB88-vdW": [8.6, 9.5, 10.1, 10.6], "spread": [1.5, 1.2, 1.0, 0.9]}}, "log10_reverse_rate_constant_per_second": {"r²SCAN+rVV10": [10.7, 11.4, 11.9, 12.2], "rev-vdW-DF2": [10.8, 11.5, 12.0, 12.3], "optB88-vdW": [10.5, 11.2, 11.7, 12.1], "spread": [0.3, 0.3, 0.3, 0.2]}, "log10_chance_that_a_colliding_molecule_reacts_before_it_leaves": {"r²SCAN+rVV10": [0.0, 0.0, 0.0, 0.0], "rev-vdW-DF2": [0.0, 0.0, 0.0, 0.0], "optB88-vdW": [0.0, 0.0, 0.0, 0.0], "spread": [0.0, 0.0, 0.0, 0.0]}, "log10_rate_per_site_per_second_if_it_were_the_only_reaction": {"r²SCAN+rVV10": [4.1, 4.1, 4.0, 4.0], "rev-vdW-DF2": [4.1, 4.1, 4.0, 4.0], "optB88-vdW": [4.1, 4.1, 4.0, 4.0], "spread": [0.0, 0.0, 0.0, 0.0]}}, {"equation": "Hf(NEtMe)₄ → Hf(NEtMe)₃* + NEtMe*", "note": "An approximate top stands in for its transition state, so its rate is rough. By r²SCAN+rVV10 at 150 °C its product mostly falls back, so its rate rests on the assumed further step, and would be higher if that is quicker.", "vibrations": "calculated", "over_its_transition_state_from_the_bound_molecule": {"log10_prefactor_per_second_at_250_C": 11.9, "log10_rate_constant_per_second": {"r²SCAN+rVV10": [11.5, 11.6, 11.6, 11.7], "rev-vdW-DF2": [11.7, 11.7, 11.8, 11.8], "optB88-vdW": [11.5, 11.6, 11.6, 11.7], "spread": [0.2, 0.1, 0.2, 0.1]}}, "log10_rate_per_site_per_second_if_it_were_the_only_reaction": {"r²SCAN+rVV10": [0.0, -0.1, -0.2, -0.3], "rev-vdW-DF2": [0.3, 0.2, -0.7, -3.3], "optB88-vdW": [-0.2, -0.3, -0.3, -1.2], "spread": [0.5, 0.5, 0.5, 3.0]}}]}, "notes_on_the_results": {"doubts": ["The bound molecule comes within 2.7 Å of its periodic image, so its energy includes that contact.", "The bound molecule has a bond far longer than in the gas (Hf–N, by 21%), so it's only loosely called whole."]}, "run_times": ["placing of the adsorbate's starts, by geometry alone: 9 s on 4 vCPUs (AMD EPYC).", "relaxations with a learned potential, and not DFT, 2 runs (121 atoms): 3 to 51 s each on one shared H100.", "anneals by molecular dynamics, and relaxations with a learned potential, and not DFT, 3 runs (121 atoms): 27 to 72 s each on one shared H100.", "search for poses with the learned potential PET-MAD-S 1.6.0 and D3 (121 atoms): 1,601 s on 16 vCPUs (AMD EPYC).", "r²SCAN+rVV10 relaxation, with the learned potential PET-MAD choosing the steps, 15 runs (72 to 121 atoms): 140 to 867 s each on 16 vCPUs (AMD EPYC, Intel Xeon).", "r²SCAN+rVV10 single point, with a search for lower electronic states, 18 runs (72 to 121 atoms): 684 to 4,785 s each on 16 vCPUs (AMD EPYC, Intel Xeon).", "r²SCAN+rVV10 relaxation of a molecule in the DFT code, with the learned potential PET-MAD choosing the steps (49 atoms): 53 s on 16 vCPUs (AMD EPYC).", "r²SCAN+rVV10 single point of a molecule in the DFT code, with a search for lower electronic states (49 atoms): 85 s on 16 vCPUs (AMD EPYC).", "search for the step's paths with the learned potential PET-MAD and D3(BJ), 3 runs (121 atoms): 4,847 to 5,135 s each on 16 vCPUs (AMD EPYC).", "r²SCAN+rVV10 search for saddles and their ends in the DFT code, with the learned potential PET-MAD choosing the steps, 2 runs (121 atoms): 2,530 to 19,182 s each on 32 vCPUs (Intel Xeon).", "rev-vdW-DF2 single point of a molecule in the DFT code, with a search for lower electronic states (49 atoms): 31 s on 16 vCPUs (AMD EPYC).", "optB88-vdW single point of a molecule in the DFT code, with a search for lower electronic states (49 atoms): 30 s on 16 vCPUs (AMD EPYC).", "RPBE single point of a molecule in the DFT code, with a search for lower electronic states (49 atoms): 24 s on 16 vCPUs (AMD EPYC).", "rev-vdW-DF2 single point, with a search for lower electronic states, 5 runs (72 to 121 atoms): 446 to 960 s each on 16 vCPUs (AMD EPYC, Intel Xeon).", "optB88-vdW single point, with a search for lower electronic states, 5 runs (72 to 121 atoms): 407 to 717 s each on 16 vCPUs (AMD EPYC, Intel Xeon).", "RPBE single point, with a search for lower electronic states, 5 runs (72 to 121 atoms): 412 to 1,638 s each on 16 vCPUs (AMD EPYC, Intel Xeon).", "rev-vdW-DF2 single points on 3 structures in the DFT code, with a search for lower electronic states, 2 runs (121 atoms): 1,472 to 1,762 s each on 16 vCPUs (AMD EPYC).", "optB88-vdW single points on 3 structures in the DFT code, with a search for lower electronic states, 2 runs (121 atoms): 3,852 to 5,376 s each on 16 vCPUs (Intel Xeon).", "RPBE single points on 3 structures in the DFT code, with a search for lower electronic states, 2 runs (121 atoms): 1,367 to 1,625 s each on 16 vCPUs (AMD EPYC).", "r²SCAN+rVV10 force constants by finite differences in the DFT code, 35 runs (49 to 121 atoms): 1,044 to 19,635 s each on 16 vCPUs (AMD EPYC, Intel Xeon)."]}